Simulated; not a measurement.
{"formula": "Ba2LaRh4Sb3", "space_group": "P-4m2", "property": "Bader charges", "method": {"name": "r²SCAN, with Bader's analysis of the density", "program": "our DFT code", "known_error": "In our tests on over 100 crystals, our DFT code's and VASP's mean charges of an element differed by 0.01 e in the median, and by about 0.3 e at most, in perchlorates, where our DFT code's match a calculation with all the electrons."}, "notes": ["Sites are numbered by element in the order of the structure's list, and are given only where an element's atoms differ by 0.05 e or more.", "A Bader charge is not an oxidation state: in a salt it's usually smaller, and in an alloy it also counts how the atoms share the space.", "Our own script averages the atoms' charges, and gives any maximum of the density on a bond between two like atoms of a non-metal or metalloid to those atoms.", "Electrons between the atoms, as in an electride, count as an atom's unless the density has a maximum there.", "The values leave out spin–orbit coupling.", "The remaining notes are on the crystal's structure and ground state.", "The magnetic orders were compared without spin–orbit coupling, which is strong on Rh, and can change which is lowest."], "caution": "The crystal's structure or ground state is in some doubt; see the notes after the results.", "values": {"mean_charges_e": {"Ba": 1.24, "La": 1.27, "Rh": -0.78, "Sb": -0.21}, "charges_of_unlike_sites_e": {"Rh1": -0.57, "Rh2": -0.6, "Rh3": -0.98, "Sb1": -0.51, "Sb2": -0.05}, "mean_basin_volumes_Å3": {"Ba": 25.6, "La": 21.4, "Rh": 23.1, "Sb": 25.5}}, "structure": {"cell": {"a": 4.675, "c": 11.048}, "sites": [["Ba", "2g", 0, 0.5, 0.264], ["La", "1a", 0, 0, 0], ["Rh", "1c", 0.5, 0.5, 0.5], ["Rh", "1d", 0, 0, 0.5], ["Rh", "2g", 0, 0.5, 0.8621], ["Sb", "1b", 0.5, 0.5, 0], ["Sb", "2g", 0, 0.5, 0.6206]], "relaxed_in": "r²SCAN", "starting_structure": "a calculated one from the Alexandria database"}, "ground_state": {"method": "r²SCAN", "program": "our DFT code", "energy_above_hull_meV_per_atom": 54, "magnetic_order": "ferromagnetic", "kind_of_order_is_decided_in_this_method": false}, "notes_on_the_results": {"notes": ["The remaining notes are on the crystal's structure and ground state.", "The magnetic order is undecided, since the lowest states are too close to rank with confidence. DFT often gives a metal weak moments that the real one lacks, so this one's may not be real."]}, "run_times": {"this_property": ["Our DFT code, r²SCAN single point with Bader charges (10 atoms, 512 k-points, spin-polarised): 51 s on 16 vCPUs (AMD EPYC)."]}}